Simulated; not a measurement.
{"stack_from_the_bottom_up": "Al-terminated CuAl2(110) | 4 atomic planes of TiN(001) | Al-terminated CuAl2(110)", "subject": "The electrical resistance and the adhesion of a thin crystalline layer between two conductors, as at the floor of a via in a chip's wiring.", "series": ["Conductors on both sides of 4 atomic planes of TiN(001) (what changes is the conductor, and with it the match of the lattices)", "Films of TiN(001) between two crystals of Al-terminated CuAl2(110) (what changes is the film's thickness)", "Liners between two crystals of Al-terminated CuAl2(110) (what changes is the liner, which is one sheet, a film of about 1 nm, or a few such films)"], "method": {"structure": "Plane-wave PAW r²SCAN in our DFT code, at 0 K, with a smooth cutoff centred on 510 eV and no spin–orbit coupling. The slab has 262 atoms and 104 Å², with vacuum beyond it and a dipole correction. Its crystals share one plane lattice, at which each bulk was relaxed along the normal. Each lead's outer planes keep that bulk's spacing, and the upper ones move as one block. The rest was relaxed with 8 k-points in the plane and 0.2 eV of Gaussian smearing, without spin.", "search": "The learned potentials PET-MAD-XS and PET-MAD proposed forms, in 1,800 relaxations and short anneals. Those varied each crystal's translation and twin, and the number of each lead's atoms at its face (by whole formula units), which come from or go to its bulk. The first, independent searches ended 0.16 and 0.27 J/m² over PET-MAD's lowest, and others went on from their forms, so a lower one may well exist. r²SCAN relaxed 7 forms, and the lowest that kept both leads' crystals whole is given. The faces, their terminations and orientation, and the repeat were chosen, and not searched. The interfaces were kept sharp, so mixing and reaction weren't tried.", "resistance": "Landauer transmission at zero bias between two semi-infinite perfect crystals, from plane-wave PAW DFT in our DFT code, in r²SCAN, PBEsol and LAK (the meta-GGA of Lebeda, Aschebrock and Kümmel), all on one structure. The junction's potential comes from a slab of 412 atoms, with about 15 Å or more of each crystal, k-points that span 38 Å or more, a Gaussian smearing of 0.1 eV and no search for lower electronic states. Each crystal's potential comes from a bulk run of its own. The plane waves fade out smoothly around 510 eV in r²SCAN, 480 eV in PBEsol and 570 eV in LAK. The conductance per area, G, is averaged over the electrons' energies at 300 K, with the atoms at rest, and is summed over 50 inequivalent k-points in r²SCAN, on a fixed mesh of 12×8. With G₁ and G₂ the perfect crystals' ballistic conductances, the specific resistance is 1/G − (1/G₁ + 1/G₂)/2, a formula that takes the arriving electrons' directions to be randomised. 1 fΩ m² is 10⁻¹⁵ Ω m².", "adhesion": "The work of adhesion parts two materials. A bare lead is left with a perfect, pure face, for which any atoms come from or go to its bulk, and a film stays on its other side. The stack has the same layers from both ends, so only its upper side was parted. Each half keeps the stack's plane lattice, and was shaken and relaxed by r²SCAN, with no search for reconstructions. The energies are single points with 18 k-points and 0.15 eV of smearing, extrapolated to none, each with a search for lower electronic states, which tries other magnetic orders in r²SCAN only. PBEsol and RPBE use r²SCAN's structures, scaled evenly to their own mean volume of the two leads."}, "checks_and_errors": {"resistance": "This method missed its lab check. On sharp joins of 27 pairs of elemental metals, the main method differed from the resistances measured in cold, mostly sputtered multilayers by a factor of 1.8 on average, with 16 too high, and several off by over threefold. A magnet counted by a quarter of the sum of its two spins' resistances. Without the 4 pairs that mix most in those samples the mean factor was 1.6. Where two pairs' measurements differ by over 75%, it ordered them rightly 83% of the time. Through a layer of h-BN it was many orders of magnitude under the one measurement, whose transferred sheet may not have been in clean contact. We found no usable measurement for a conducting liner, a residue or a compound's join. As a second code, SIESTA with TBtrans repeated 88 of our smaller junctions in PBEsol, on the same structures and by the same formula. Of those, 53 had a liner or residue, and 81 were drawn at random. It gave no result on 2 more. It hadn't finished 2 more. Our DFT code's whole resistance differed from SIESTA's by a median 1.9%, and by at most 17%.", "adhesion": "Works of adhesion missed our lab check, on 12 similar pairs, nearly all with Cu. Clean cells at 0 K differed from the measurements, most of which were made hot, by 99% of their size on average (10 too high).", "our_tests_of_these_stacks": "In 12 stacks, longer leads with refined k-points moved the resistance by under 4%, but by 9% through graphene. In eight, denser k-points moved the work by under 1%. Relaxing 4 Å more of each lead moved the work by up to 3%, and the resistance by up to 4% in six joins and by 5, 9 and 21% through three crystalline films. In 11 such stacks drawn at random, a search of twice the effort from another seed found a form over 0.01 J/m² lower once, by 0.08 J/m². The match matters more: Mo(001) | TiN(001) | Mo(001) had about three times the resistance and twice the adhesion with Mo[100] along TiN[110], atom for atom, as with their cube axes aligned, at 8:9 cells. ", "limits": "The film has no vacancies or grain boundaries, and its atoms are at rest, so it lacks a real film's own resistivity, and its resistance needn't rise with its thickness. A real liner is often amorphous, off its formula or oxidised. A small repeat has no widely spaced misfit dislocations, and fixes the crystals' orientation and strain."}, "layers_in_r²SCAN": {"lower CuAl2": {"crystal": "θ phase", "surface_cells": 5, "principal_strains_in_the_plane_percent": [1.5, 0.3], "strain_along_the_normal_percent": -0.8}, "TiN": {"crystal": "rock salt", "surface_cells": 12, "principal_strains_in_the_plane_percent": [-0.7, -2.8], "height_from_its_lowest_atom_to_its_highest_A": 6.66, "mean_and_largest_distance_of_an_atom_from_its_crystal's_site_A": [0.06, 0.13], "least_angle_between_its_closest_rows_of_metal_atoms_and_those_of_the_crystal_below_deg": 16}, "upper CuAl2": {"crystal": "θ phase", "surface_cells": 5, "principal_strains_in_the_plane_percent": [1.5, 0.3], "strain_along_the_normal_percent": -0.8, "least_angle_between_its_closest_rows_of_metal_atoms_and_those_of_the_crystal_below_deg": 16}, "atoms_added_to_the_lower_and_the_upper_lead's_perfect_face": [3, 3]}, "resistance": {"by_method": {"r²SCAN": {"specific_resistance_fOhm_m2": 3.13, "conductance_per_fOhm_m2": 0.2351, "perfect_crystal's_ballistic_conductance_per_fOhm_m2": 0.893, "percent_of_channels_reflected": 73.7, "change_in_the_resistance_on_every_other_k_point_percent": -0.2}, "PBEsol": {"specific_resistance_fOhm_m2": 3.0, "conductance_per_fOhm_m2": 0.245, "perfect_crystal's_ballistic_conductance_per_fOhm_m2": 0.923, "percent_of_channels_reflected": 73.4, "change_in_the_resistance_on_every_other_k_point_percent": 0.8}, "LAK": {"specific_resistance_fOhm_m2": 3.19, "conductance_per_fOhm_m2": 0.2307, "perfect_crystal's_ballistic_conductance_per_fOhm_m2": 0.876, "percent_of_channels_reflected": 73.7, "change_in_the_resistance_on_every_other_k_point_percent": 0.7}}, "range_across_methods_as_percent_of_their_mean": 6.3, "what_it_adds_to_a_via_of_10_by_10_nm_in_r²SCAN_ohm": 31.3}, "adhesion": {"TiN | upper CuAl2": {"work_of_adhesion_J_m2": {"r²SCAN": 1.18, "PBEsol": 1.31, "RPBE": 0.74}, "work_functions_of_the_parted_faces_in_r²SCAN_eV": {"lower half": 2.69, "upper half": 4.38}}}, "other_low_forms": [{"r²SCAN_energy_over_the_given_form_J_m2": 0.005, "r²SCAN_specific_resistance_fOhm_m2": 3.04, "doubts": ["Some of these results are doubtful; see the notes after them."], "notes_on_the_results": {"doubts": ["In r²SCAN: a crystal's potential in the slab strays from its bulk's by over 0.15 eV somewhere, so the slab may be too short."]}}], "with_copper_for_comparison": {"Cu(111) | 4 atomic planes of TiN(001) | Cu(111)": {"specific_resistance_fOhm_m2": {"r²SCAN": 2.28, "PBEsol": 2.24, "LAK": 2.31}, "work_of_adhesion_J_m2": {"r²SCAN": 1.35, "PBEsol": 1.46, "RPBE": 0.74}}}, "bonds_and_charges_in_r²SCAN": {"lower CuAl2 | TiN": {"spacing_of_the_two_first_layers_A": 2.05, "their_ranges_of_heights_A": [0.33, 0.23], "pairs_of_the_two_materials": {"Al-N": {"shortest_A": 1.89, "within_2.3_A": {"per_nm2": 6.8, "mean_A": 2.0}}, "Al-Ti": {"shortest_A": 2.74, "within_3.19_A": {"per_nm2": 27.0, "mean_A": 2.97}}, "Cu-N": {"shortest_A": 1.95, "within_2.44_A": {"per_nm2": 1.0, "mean_A": 1.95}}, "Cu-Ti": {"shortest_A": 2.59, "within_3.32_A": {"per_nm2": 13.5, "mean_A": 3.04}}}, "atoms_at_the_interface": {"lower CuAl2": {"Al": {"atoms": 7}, "Cu": {"atoms": 1}}, "TiN": {"Ti": {"atoms": 12}, "N": {"atoms": 12}}}}, "TiN | upper CuAl2": {"spacing_of_the_two_first_layers_A": 2.05, "their_ranges_of_heights_A": [0.23, 0.32], "pairs_of_the_two_materials": {"N-Al": {"shortest_A": 1.89, "within_2.3_A": {"per_nm2": 6.8, "mean_A": 2.0}}, "N-Cu": {"shortest_A": 1.95, "within_2.44_A": {"per_nm2": 1.0, "mean_A": 1.95}}, "Ti-Al": {"shortest_A": 2.74, "within_3.19_A": {"per_nm2": 27.0, "mean_A": 2.97}}, "Ti-Cu": {"shortest_A": 2.59, "within_3.32_A": {"per_nm2": 13.5, "mean_A": 3.04}}}, "atoms_at_the_interface": {"TiN": {"Ti": {"atoms": 12}, "N": {"atoms": 12}}, "upper CuAl2": {"Al": {"atoms": 7}, "Cu": {"atoms": 1}}}}, "the leads' deeper relaxed planes": {"lower CuAl2": {"Al": {"atoms": 20}, "Cu": {"atoms": 10}}, "upper CuAl2": {"Al": {"atoms": 20}, "Cu": {"atoms": 10}}}}, "notes": ["In r²SCAN, PBEsol and LAK: a crystal's potential in the slab strays from its bulk's by over 0.15 eV somewhere, so the slab may be too short."], "structure": {"about": "The relaxed slab. Its first 35 atoms and its next 35 are perfect crystal, which the lower and the upper lead continue.", "cell_A": [[8.3926, 0.0, 0.0], [-4.0501, 12.3561, 0.0], [0.0, 0.0, 45.0]], "atoms_A": [["Al", -1.389, 7.372, 10.711], ["Al", -1.331, 12.314, 10.711], ["Al", 2.778, 4.9, 10.711], ["Al", 2.837, 9.843, 10.711], ["Al", 6.945, 2.429, 10.711], ["Al", 4.249, 7.426, 9.357], ["Al", 8.357, 0.013, 9.357], ["Al", 0.023, 4.955, 9.357], ["Al", 0.082, 9.897, 9.357], ["Al", 4.19, 2.484, 9.357], ["Al", -2.801, 9.788, 9.357], ["Al", 1.308, 2.375, 9.357], ["Al", 1.366, 7.317, 9.357], ["Al", 1.425, 12.26, 9.357], ["Al", 5.533, 4.846, 9.357], ["Al", 2.837, 9.843, 8.004], ["Al", 6.945, 2.429, 8.004], ["Al", -1.389, 7.372, 8.004], ["Al", -1.331, 12.314, 8.004], ["Al", 2.778, 4.9, 8.004], ["Cu", 2.807, 7.372, 7.256], ["Cu", 2.866, 12.314, 7.256], ["Cu", -1.418, 4.9, 7.256], ["Cu", -1.36, 9.843, 7.256], ["Cu", 2.749, 2.429, 7.256], ["Cu", 4.891, 6.136, 7.248], ["Cu", -3.443, 11.079, 7.248], ["Cu", 0.665, 3.665, 7.248], ["Cu", 0.724, 8.607, 7.248], ["Cu", 4.832, 1.194, 7.248], ["Al", 4.92, 8.607, 6.5], ["Al", 0.636, 1.194, 6.5], ["Al", 0.695, 6.136, 6.5], ["Al", 0.753, 11.079, 6.5], ["Al", 4.862, 3.665, 6.5], ["Al", 0.722, 6.825, 33.122], ["Al", 0.781, 11.767, 33.122], ["Al", 4.889, 4.354, 33.122], ["Al", 4.948, 9.296, 33.122], ["Al", 0.664, 1.883, 33.122], ["Al", 3.477, 6.771, 34.476], ["Al", 3.536, 11.713, 34.476], ["Al", -0.748, 4.299, 34.476], ["Al", -0.69, 9.242, 34.476], ["Al", 3.419, 1.828, 34.476], ["Al", 2.134, 4.408, 34.476], ["Al", 2.192, 9.351, 34.476], ["Al", 6.301, 1.937, 34.476], ["Al", -2.033, 6.879, 34.476], ["Al", -1.975, 11.822, 34.476], ["Al", 4.889, 4.354, 35.829], ["Al", 4.948, 9.296, 35.829], ["Al", 0.664, 1.883, 35.829], ["Al", 0.722, 6.825, 35.829], ["Al", 0.781, 11.767, 35.829], ["Cu", 4.86, 1.883, 36.577], ["Cu", 4.918, 6.825, 36.577], ["Cu", -3.416, 11.767, 36.577], ["Cu", 0.693, 4.354, 36.577], ["Cu", 0.751, 9.296, 36.577], ["Cu", 2.776, 3.118, 36.585], ["Cu", 2.835, 8.061, 36.585], ["Cu", 6.943, 0.647, 36.585], ["Cu", -1.391, 5.589, 36.585], ["Cu", -1.332, 10.532, 36.585], ["Al", 2.806, 5.589, 37.333], ["Al", 2.864, 10.532, 37.333], ["Al", 6.973, 3.118, 37.333], ["Al", -1.361, 8.061, 37.333], ["Al", 2.747, 0.647, 37.333], ["Ti", 2.831, 5.056, 18.69], ["Ti", 4.856, 3.012, 18.736], ["Ti", 6.883, 0.836, 18.759], ["Ti", -3.425, 11.196, 18.788], ["Ti", -1.276, 9.213, 18.792], ["Ti", 0.73, 7.175, 18.811], ["Ti", 0.676, 3.036, 18.734], ["Ti", 2.794, 0.841, 18.768], ["Ti", 0.762, 11.187, 18.818], ["Ti", 2.764, 9.21, 18.801], ["Ti", 4.903, 7.025, 18.764], ["Ti", -1.447, 5.052, 18.684], ["N", 2.761, 2.971, 18.596], ["N", 4.839, 0.891, 18.625], ["N", 2.864, 11.203, 18.795], ["N", 4.938, 9.145, 18.75], ["N", -1.375, 7.127, 18.648], ["N", 0.693, 5.069, 18.759], ["N", 0.645, 0.91, 18.728], ["N", -1.331, 11.209, 18.786], ["N", 0.744, 9.188, 18.787], ["N", 2.813, 7.127, 18.659], ["N", 4.886, 5.023, 18.72], ["N", 6.965, 2.962, 18.586], ["Ti", 2.752, 2.984, 20.775], ["Ti", 4.845, 0.915, 20.818], ["Ti", 2.885, 11.221, 20.915], ["Ti", 4.94, 9.157, 20.835], ["Ti", -1.39, 7.098, 20.818], ["Ti", 0.688, 5.051, 20.835], ["Ti", 0.637, 0.914, 20.822], ["Ti", -1.352, 11.221, 20.91], ["Ti", 0.742, 9.171, 20.918], ["Ti", 2.824, 7.092, 20.823], ["Ti", 4.893, 5.035, 20.852], ["Ti", 6.975, 2.979, 20.773], ["N", 2.743, 0.923, 20.848], ["N", 0.766, 11.223, 20.878], ["N", 2.844, 9.157, 20.865], ["N", 4.912, 7.098, 20.846], ["N", -1.407, 5.04, 20.773], ["N", 0.668, 2.981, 20.798], ["N", -3.43, 11.215, 20.879], ["N", -1.359, 9.158, 20.871], ["N", 0.719, 7.108, 20.861], ["N", 2.79, 5.042, 20.798], ["N", 4.863, 2.97, 20.789], ["N", 6.937, 0.921, 20.85], ["Ti", 2.748, 0.928, 23.01], ["Ti", 0.753, 11.22, 23.059], ["Ti", 2.835, 9.163, 22.979], ["Ti", 4.903, 7.107, 23.008], ["Ti", -1.406, 5.028, 22.913], ["Ti", 0.687, 2.978, 22.922], ["Ti", -3.417, 11.215, 23.057], ["Ti", -1.353, 9.148, 22.997], ["Ti", 0.725, 7.101, 23.013], ["Ti", 2.788, 5.042, 22.997], ["Ti", 4.842, 2.978, 22.917], ["Ti", 6.933, 0.927, 23.014], ["N", -1.333, 11.218, 23.034], ["N", 0.742, 9.159, 23.059], ["N", 2.816, 7.101, 22.986], ["N", 4.884, 5.042, 22.966], ["N", 6.962, 2.976, 22.954], ["N", 0.642, 0.92, 22.983], ["N", 4.938, 9.157, 23.034], ["N", -1.383, 7.091, 22.97], ["N", 0.694, 5.041, 22.961], ["N", 2.766, 2.984, 22.953], ["N", 4.841, 0.922, 22.982], ["N", 2.865, 11.229, 23.043], ["Ti", -1.341, 11.163, 25.098], ["Ti", 0.782, 9.146, 25.148], ["Ti", 2.825, 7.174, 25.068], ["Ti", 4.963, 4.989, 25.03], ["Ti", 6.966, 3.012, 25.014], ["Ti", 0.592, 1.001, 25.063], ["Ti", 4.897, 9.143, 25.142], ["Ti", -1.394, 7.024, 25.021], ["Ti", 0.611, 4.986, 25.04], ["Ti", 2.76, 3.002, 25.044], ["Ti", 4.895, 1.007, 25.072], ["Ti", 2.872, 11.187, 25.096], ["N", -1.358, 9.13, 25.073], ["N", 0.71, 7.072, 25.184], ["N", 2.79, 5.054, 25.082], ["N", 4.864, 2.996, 25.037], ["N", 6.939, 0.952, 25.206], ["N", -3.425, 11.228, 25.236], ["N", 4.915, 7.073, 25.173], ["N", -1.409, 5.011, 25.045], ["N", 0.666, 2.991, 25.046], ["N", 2.741, 0.933, 25.104], ["N", 0.763, 11.237, 25.246], ["N", 2.842, 9.176, 25.112], ["Al", -3.447, 11.472, 27.25], ["Al", 0.629, 6.96, 27.22], ["Al", 0.782, 11.477, 27.246], ["Al", 4.989, 6.956, 27.224], ["Cu", 4.94, 9.233, 28.224], ["Cu", 0.719, 4.498, 28.102], ["Cu", 0.735, 9.241, 28.2], ["Cu", 4.832, 1.682, 28.099], ["Cu", 4.838, 4.5, 28.116], ["Cu", -1.339, 10.816, 28.221], ["Cu", 2.761, 3.057, 28.185], ["Cu", 0.662, 1.682, 28.104], ["Cu", -1.402, 5.746, 28.042], ["Al", 2.739, 0.648, 29.491], ["Al", 2.758, 5.518, 29.472], ["Al", 2.841, 10.43, 28.728], ["Al", 6.964, 3.203, 28.657], ["Al", -1.34, 8.049, 29.215], ["Al", -0.163, 0.515, 30.167], ["Al", -0.004, 5.663, 30.25], ["Al", 0.121, 10.566, 30.287], ["Al", 4.306, 3.1, 30.196], ["Al", 4.197, 8.002, 30.234], ["Al", 1.216, 3.078, 30.195], ["Al", 1.387, 7.988, 30.271], ["Al", 5.521, 0.549, 30.261], ["Al", 5.634, 5.627, 30.227], ["Al", -2.755, 10.486, 30.286], ["Al", 6.967, 3.095, 31.433], ["Al", -1.328, 8.044, 31.811], ["Al", 2.761, 0.633, 31.992], ["Al", 2.789, 5.609, 31.992], ["Al", 2.823, 10.574, 31.519], ["Cu", 6.945, 0.67, 32.348], ["Cu", -1.398, 5.543, 32.357], ["Cu", -1.339, 10.5, 32.395], ["Cu", 2.773, 3.124, 32.322], ["Cu", 2.849, 8.124, 32.351], ["Cu", -3.449, 11.742, 32.343], ["Cu", 0.655, 4.295, 32.363], ["Cu", 0.773, 9.316, 32.416], ["Cu", 4.886, 1.934, 32.375], ["Cu", 4.93, 6.835, 32.364], ["Al", 2.788, 5.196, 26.966], ["Al", 2.738, 0.886, 26.992], ["Cu", 2.817, 7.748, 28.095], ["Cu", -1.377, 8.721, 26.98], ["Al", 6.932, 0.821, 27.287], ["Al", 2.782, 2.728, 16.583], ["Al", -1.293, 7.239, 16.612], ["Al", 6.946, 2.722, 16.586], ["Al", 2.739, 7.243, 16.607], ["Cu", 2.787, 4.966, 15.608], ["Cu", -1.384, 9.701, 15.73], ["Cu", -1.4, 4.958, 15.632], ["Cu", 6.946, 0.161, 15.732], ["Cu", 2.89, 9.699, 15.717], ["Cu", 0.674, 3.383, 15.61], ["Cu", -3.426, 11.141, 15.647], ["Cu", 2.722, 0.161, 15.727], ["Cu", 0.736, 8.453, 15.79], ["Al", 0.643, 1.194, 14.341], ["Al", 4.967, 8.68, 14.361], ["Al", 4.887, 3.768, 15.105], ["Al", 0.763, 10.995, 15.175], ["Al", 0.674, 6.15, 14.618], ["Al", 3.547, 1.327, 13.665], ["Al", -0.662, 8.535, 13.583], ["Al", -0.788, 3.632, 13.546], ["Al", 3.421, 11.098, 13.636], ["Al", 3.53, 6.197, 13.598], ["Al", -1.882, 11.12, 13.637], ["Al", 6.34, 6.21, 13.561], ["Al", 6.254, 1.292, 13.572], ["Al", 2.093, 8.572, 13.605], ["Al", 2.09, 3.713, 13.546], ["Al", 0.759, 11.102, 12.399], ["Al", 0.661, 6.152, 12.021], ["Al", 0.622, 1.207, 11.841], ["Al", 4.936, 8.587, 11.841], ["Al", 4.903, 3.623, 12.314], ["Cu", 4.831, 1.171, 11.485], ["Cu", 0.731, 8.654, 11.475], ["Cu", 0.672, 3.697, 11.437], ["Cu", -3.44, 11.073, 11.511], ["Cu", 4.877, 6.073, 11.481], ["Cu", 2.782, 2.455, 11.489], ["Cu", -1.322, 9.901, 11.47], ["Cu", -1.44, 4.88, 11.417], ["Cu", 2.839, 12.263, 11.457], ["Cu", 2.796, 7.361, 11.469], ["Al", 4.94, 9.003, 16.866], ["Al", 0.648, 0.956, 16.84], ["Cu", 4.911, 6.451, 15.737], ["Cu", 0.712, 5.477, 16.853], ["Al", 4.845, 1.023, 16.541]]}, "run_times": ["r²SCAN relaxation of a bulk crystal, in our DFT code, 2 runs (6 atoms): 15 to 16 s each on 16 vCPUs (AMD EPYC).", "r²SCAN relaxation of a bulk crystal, in our DFT code (2 atoms): 6 s on 8 vCPUs (AMD EPYC).", "r²SCAN relaxation of the bulk crystals on their common plane lattice, in our DFT code (2 atoms): 106 s on 16 vCPUs (AMD EPYC).", "search for the stack's forms with the learned potentials PET-MAD-XS and PET-MAD, 6 runs (262 to 268 atoms): 1,455 to 3,602 s each on 16 vCPUs (AMD EPYC, Intel Xeon).", "r²SCAN relaxation of the stack, in our DFT code, 7 runs (262 to 268 atoms): 33 to 46 s each on one H200.", "r²SCAN single point of a strained bulk crystal, in our DFT code, 2 runs (6 atoms): 98 to 104 s each on 16 vCPUs (AMD EPYC).", "r²SCAN single point, in our DFT code, 4 runs (80 to 262 atoms): 39 to 137 s each on one H200.", "r²SCAN relaxation of one of the parted halves, in our DFT code, 2 runs (80 to 179 atoms): 14 to 23 s each on one H200.", "PBEsol relaxation of a bulk crystal, in our DFT code, 2 runs (6 atoms): 12 to 13 s each on 16 vCPUs (AMD EPYC).", "PBEsol single point, in our DFT code, 3 runs (80 to 262 atoms): 26 to 73 s each on one H200.", "RPBE relaxation of a bulk crystal, in our DFT code, 2 runs (6 atoms): 21 s each on 16 vCPUs (AMD EPYC).", "RPBE single point, in our DFT code, 3 runs (80 to 262 atoms): 22 to 62 s each on one H200.", "PBEsol single point of a strained bulk crystal, in our DFT code (6 atoms): 62 s on 16 vCPUs (AMD EPYC).", "RPBE single point of a strained bulk crystal, in our DFT code (6 atoms): 67 s on 16 vCPUs (AMD EPYC).", "r²SCAN transmission in our DFT code, 2 runs (412 atoms): 176 to 187 s each on one H200.", "PBEsol transmission in our DFT code (412 atoms): 165 s on one H200.", "LAK transmission in our DFT code (412 atoms): 219 s on one H200."]}